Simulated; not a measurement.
{"material": "RuB₂ on AlGaAs₂(110)", "family": "metallic compounds on III–V and II–VI semiconductors", "design": {"semiconductor": "AlGaAs2", "face": "(110)", "contact": "RuB2"}, "name": "RuB₂ on AlGaAs₂(110)", "semiconductor": "AlGaAs2", "semiconductor_face": "(110)", "contact": "RuB2", "contact_structure": "relaxed from COD 1510818", "contact_space_group": "Pmmn", "spin": "none, so any magnetic order is left out", "terminating_element": null, "segregated_element": null, "method": "Periodic cells of alternating semiconductor and contact, each with two interfaces and its own orientation of the contact, which takes the strain. The learned potential PET-MAD chose each cell's endings and arrangement. Our DFT code then relaxed all but the semiconductor's middle in r²SCAN (PAW, 480 eV). A barrier joins r²SCAN's Fermi level to the bulk's HSE06 band edges through the electrostatic potential in that middle, with spin–orbit coupling in the valence edge. It and the interface energy are means of the cell's two interfaces. The interface energy is against the bulk semiconductor and the strained contact, whose strain energy is the learned potential's, at the chemical potentials given, which are in the middle of any range that is left free, and against the pure element for any added atoms. That with no reservoir has each cell at the potentials that favour it least, of those that the two crystals allow with the difference between the two mixed elements held as given. A relaxation has settled once its forces are under 0.12 eV/Å and the next step promises under 0.03 eV, or once they are under 0.35 eV/Å and two steps have gained under 0.03 eV.", "check_against_measurements": {"summary": "This method failed its comparison with measurements on such contacts. Against 47 published barriers of cleanly laid contacts on III–V crystals, nearly all pure metals and two on an antimony-covered face, it was 0.30 eV off (root mean square), and 0.19 eV too low on average. The difference between two contacts on one crystal was 0.22 eV off, which is worse than the 0.17 eV of predicting none, though the difference between two semiconductors under one metal did beat that. These compounds, the ordered alloys and interface energies are unchecked. So these values are this method's, and aren't known to be a real contact's.", "properties": {}}, "notes": ["with one cell, the barrier is that of the arrangement found, and another search could give a different one", "arsenic's chemical potential is against its layers as r²SCAN relaxed them, which lie much further apart than in grey arsenic", "every interface is clean and at 0 K; the search lets the outer 3 to 4 Å of each crystal mix, which for a reactive metal can take up most or all of the contact, as that may be only 11 Å thick", "the search is short and can miss the lowest arrangement, and the barriers have no image lowering or band bending", "the k-mesh is shifted to leave out the zone's centre, so states at a band's very edge aren't sampled; a negative barrier means that the Fermi level lies in the band, and its size is rough", "VASP supplied the band edges' small steps from the k-mesh to the true extrema, and the spin–orbit shift", "the two mixed elements' chemical potentials differ as the energies of formation of AlAs and GaAs do, or as nearly as the contact allows", "AlGaAs₂ is an ordered crystal, which stands for the alloy with equal parts", "a parent compound's calculated gap is 0.2 to 0.4 eV too narrow, so this crystal's is probably narrower than the real alloy's"], "electron_barrier_eV": 0.84, "hole_barrier_eV": 0.9, "hse06_band_gap_eV": 1.74, "interface_energy_J_per_m2": 1.1, "interface_energy_with_no_reservoir_J_per_m2": 1.59, "values_are": "means over the cells", "cells_without_a_result": 0, "barrier_standard_error_eV": 0.14, "barrier_standard_error_is": "from the 0.14 eV by which such a contact's cells usually scatter", "chemical_potentials_against_the_elements_eV": {"Al": -0.79, "Ga": -0.45, "As": -0.45, "Ru": -0.47, "B": -0.23}, "cells": [{"contact_face": "(010)", "contact_strains_percent": [-0.6, -1.2], "area_angstrom2": 45.5, "formula": "Al16As26B48Ga12Ru28", "electron_barrier_eV": 0.84, "hole_barrier_eV": 0.9, "interface_energy_J_per_m2": 1.1, "k_mesh": [4, 4, 1], "largest_force_eV_per_angstrom": 0.107, "relaxation_settled": true, "thickest_mixed_layer_angstrom": 0.0, "contact_atoms": 76, "contact_atoms_over_3.6_angstrom_from_the_semiconductors": 46, "structure_from_the_learned_potential": {"lattice_angstrom": [[4.015, 5.667, 0.0], [-4.015, 5.667, 0.0], [-0.003, -2.823, 41.582]], "species": ["B", "B", "B", "B", "Ru", "Ru", "Ru", "Ru", "B", "B", "B", "B", "B", "B", "B", "B", "Ru", "Ru", "Ru", "Ru", "Al", "Al", "Al", "As", "As", "As", "As", "Ga", "Ga", "Al", "Al", "As", "As", "Ga", "As", "Ga", "As", "Al", "Al", "As", "As", "Ga", "As", "Ga", "As", "Al", "Al", "As", "As", "Ga", "As", "Ga", "As", "Al", "Al", "As", "As", "Ga", "As", "Ga", "As", "As", "As", "Al", "Al", "Ga", "Ga", "As", "As", "As", "As", "Al", "Al", "Al", "Ru", "Ru", "Ru", "Ru", "B", "B", "B", "B", "B", "B", "B", "B", "Ru", "Ru", "Ru", "Ru", "B", "B", "B", "B", "B", "B", "B", "B", "Ru", "Ru", "Ru", "Ru", "B", "B", "B", "B", "B", "B", "B", "B", "Ru", "Ru", "Ru", "Ru", "B", "B", "B", "B", "B", "B", "B", "B", "Ru", "Ru", "Ru", "Ru", "B", "B", "B", "B"], "cartesian_positions_angstrom": [[-0.978, 1.77, -17.048], [-0.98, 7.448, -17.047], [-0.962, 4.604, -17.042], [3.054, 4.605, -17.026], [1.084, 7.43, -16.133], [-2.911, 4.608, -16.13], [-2.93, 7.464, -16.127], [1.113, 4.607, -16.12], [-0.93, 4.599, -15.209], [-0.962, 1.747, -15.191], [-0.962, 7.473, -15.186], [3.052, 4.6, -15.146], [-2.038, 6.075, -14.76], [1.971, 8.801, -14.749], [1.95, 6.005, -14.671], [1.946, 3.206, -14.654], [-0.04, 6.021, -13.877], [-0.042, 0.347, -13.858], [-0.068, 3.173, -13.823], [-0.045, 8.848, -13.802], [-2.029, 4.624, -13.048], [2.01, 7.363, -12.668], [-2.002, 7.538, -12.663], [0.714, 4.617, -11.98], [-0.763, 10.288, -11.977], [-2.001, 7.047, -10.155], [2.01, 7.211, -10.101], [0.057, 5.718, -9.874], [-0.048, 11.387, -9.875], [-2.007, 8.448, -8.086], [2.008, 8.526, -8.038], [-0.021, 9.879, -7.987], [0.022, 4.212, -7.985], [4.015, 5.667, -6.022], [-2.007, 7.089, -6.022], [0.0, 5.667, -6.022], [2.007, 7.089, -6.022], [2.007, 2.833, -4.015], [2.007, 8.5, -4.015], [0.0, 9.911, -4.015], [0.0, 4.245, -4.015], [4.015, 5.667, -2.007], [-2.007, 7.089, -2.007], [0.0, 5.667, -2.007], [2.007, 7.089, -2.007], [-2.007, 8.5, 0.0], [2.007, 8.5, 0.0], [0.0, 9.911, 0.0], [0.0, 4.245, 0.0], [4.015, 5.667, 2.007], [-2.007, 7.089, 2.007], [0.0, 5.667, 2.007], [2.007, 7.089, 2.007], [-2.007, 8.5, 4.015], [2.007, 8.5, 4.015], [0.0, 9.911, 4.015], [0.0, 4.245, 4.015], [4.015, 5.667, 6.022], [-2.007, 7.089, 6.022], [0.0, 5.667, 6.022], [2.007, 7.089, 6.022], [0.018, 4.213, 7.985], [-0.024, 9.881, 7.987], [2.004, 8.528, 8.036], [-2.01, 8.45, 8.083], [-0.053, 11.39, 9.874], [0.053, 5.719, 9.874], [2.005, 7.212, 10.099], [-2.004, 7.047, 10.154], [-0.773, 10.293, 11.977], [0.706, 4.621, 11.98], [-2.013, 7.542, 12.66], [2.001, 7.36, 12.664], [-2.036, 4.625, 13.053], [-0.052, 8.856, 13.799], [-0.076, 3.178, 13.82], [-0.046, 0.355, 13.858], [-0.044, 6.029, 13.877], [1.941, 3.21, 14.653], [1.948, 6.011, 14.671], [1.967, 8.806, 14.749], [-2.041, 6.081, 14.76], [3.048, 4.606, 15.144], [-0.964, 7.48, 15.184], [-0.965, 1.754, 15.191], [-0.933, 4.606, 15.209], [1.11, 4.615, 16.121], [-2.932, 7.472, 16.126], [-2.913, 4.615, 16.129], [1.082, 7.437, 16.132], [3.051, 4.613, 17.027], [-0.966, 4.612, 17.043], [-0.982, 7.456, 17.046], [-0.981, 1.779, 17.048], [1.948, 3.21, 17.548], [1.946, 6.022, 17.546], [-2.067, 3.197, 17.553], [-2.07, 6.035, 17.548], [-0.119, 8.866, 18.46], [3.895, 6.028, 18.459], [-0.119, 3.196, 18.461], [-0.121, 6.033, 18.459], [1.946, 3.198, 19.372], [1.945, 6.03, 19.371], [-2.068, 3.198, 19.374], [-2.07, 6.031, 19.372], [-0.964, 7.451, 19.878], [3.052, 4.616, 19.876], [-0.964, 1.781, 19.877], [-0.964, 4.616, 19.877], [-2.916, 7.45, 20.791], [1.099, 4.617, 20.79], [1.1, 7.45, 20.79], [-2.915, 4.617, 20.792], [-0.964, 7.45, 21.706], [3.05, 4.615, 21.704], [-0.964, 1.784, 21.705], [-0.964, 4.618, 21.705], [1.944, 3.2, 22.211], [1.945, 6.034, 22.208], [-2.07, 3.2, 22.211], [-2.069, 6.035, 22.211], [-0.12, 8.864, 23.122], [3.896, 6.031, 23.12], [-0.12, 3.201, 23.123], [-0.119, 6.035, 23.121], [1.947, 3.189, 24.037], [1.948, 6.031, 24.03], [-2.069, 3.202, 24.035], [-2.067, 6.044, 24.035]]}, "structure_relaxed_in_r2scan": {"lattice_angstrom": [[4.015, 5.667, 0.0], [-4.015, 5.667, 0.0], [0.001, -2.828, 41.58]], "species": ["B", "B", "B", "B", "Ru", "Ru", "Ru", "Ru", "B", "B", "B", "B", "B", "B", "B", "B", "Ru", "Ru", "Ru", "Ru", "Al", "Al", "Al", "As", "As", "As", "As", "Ga", "Ga", "Al", "Al", "As", "As", "Ga", "As", "Ga", "As", "Al", "Al", "As", "As", "Ga", "As", "Ga", "As", "Al", "Al", "As", "As", "Ga", "As", "Ga", "As", "Al", "Al", "As", "As", "Ga", "As", "Ga", "As", "As", "As", "Al", "Al", "Ga", "Ga", "As", "As", "As", "As", "Al", "Al", "Al", "Ru", "Ru", "Ru", "Ru", "B", "B", "B", "B", "B", "B", "B", "B", "Ru", "Ru", "Ru", "Ru", "B", "B", "B", "B", "B", "B", "B", "B", "Ru", "Ru", "Ru", "Ru", "B", "B", "B", "B", "B", "B", "B", "B", "Ru", "Ru", "Ru", "Ru", "B", "B", "B", "B", "B", "B", "B", "B", "Ru", "Ru", "Ru", "Ru", "B", "B", "B", "B"], "cartesian_positions_angstrom": [[-0.978, 1.77, -17.04], [-0.98, 7.45, -17.041], [-0.973, 4.607, -17.036], [3.05, 4.607, -17.022], [1.083, 7.433, -16.142], [-2.916, 4.6, -16.136], [-2.934, 7.46, -16.137], [1.11, 4.606, -16.131], [-0.955, 4.602, -15.204], [-0.98, 1.761, -15.176], [-0.979, 7.46, -15.175], [3.034, 4.601, -15.154], [-2.05, 6.056, -14.763], [1.958, 8.824, -14.751], [1.947, 6.016, -14.69], [1.943, 3.197, -14.678], [-0.048, 6.015, -13.879], [-0.033, 0.353, -13.87], [-0.072, 3.19, -13.829], [-0.04, 8.855, -13.834], [-2.022, 4.612, -12.954], [2.004, 7.364, -12.686], [-2.008, 7.516, -12.687], [0.7, 4.611, -11.976], [-0.68, 10.28, -11.955], [-1.999, 7.043, -10.162], [2.012, 7.227, -10.097], [0.064, 5.728, -9.868], [-0.049, 11.402, -9.856], [-2.003, 8.446, -8.085], [2.013, 8.526, -8.034], [-0.017, 9.882, -7.976], [0.027, 4.216, -7.979], [4.015, 5.667, -6.022], [-2.007, 7.089, -6.022], [0.0, 5.667, -6.022], [2.007, 7.089, -6.022], [2.007, 2.833, -4.015], [2.007, 8.5, -4.015], [0.0, 9.911, -4.015], [0.0, 4.245, -4.015], [4.015, 5.667, -2.007], [-2.007, 7.089, -2.007], [0.0, 5.667, -2.007], [2.007, 7.089, -2.007], [-2.007, 8.5, 0.0], [2.007, 8.5, 0.0], [0.0, 9.911, 0.0], [0.0, 4.245, 0.0], [4.015, 5.667, 2.007], [-2.007, 7.089, 2.007], [0.0, 5.667, 2.007], [2.007, 7.089, 2.007], [-2.007, 8.5, 4.015], [2.007, 8.5, 4.015], [0.0, 9.911, 4.015], [0.0, 4.245, 4.015], [4.015, 5.667, 6.022], [-2.007, 7.089, 6.022], [0.0, 5.667, 6.022], [2.007, 7.089, 6.022], [0.026, 4.218, 7.98], [-0.016, 9.883, 7.977], [2.013, 8.526, 8.034], [-2.003, 8.447, 8.085], [-0.048, 11.404, 9.858], [0.063, 5.731, 9.869], [2.013, 7.228, 10.098], [-2.0, 7.046, 10.163], [-0.679, 10.286, 11.961], [0.699, 4.62, 11.98], [-2.008, 7.519, 12.69], [2.002, 7.371, 12.688], [-2.023, 4.625, 12.95], [-0.04, 8.862, 13.845], [-0.074, 3.199, 13.83], [-0.033, 0.362, 13.871], [-0.048, 6.025, 13.884], [1.939, 3.205, 14.682], [1.948, 6.025, 14.692], [1.959, 8.832, 14.753], [-2.052, 6.064, 14.765], [3.032, 4.611, 15.157], [-0.982, 7.467, 15.18], [-0.98, 1.769, 15.178], [-0.956, 4.611, 15.206], [1.109, 4.612, 16.133], [-2.933, 7.469, 16.143], [-2.917, 4.612, 16.139], [1.081, 7.442, 16.142], [3.05, 4.614, 17.025], [-0.974, 4.614, 17.039], [-0.98, 7.457, 17.043], [-0.98, 1.776, 17.043], [1.947, 3.208, 17.547], [1.944, 6.024, 17.544], [-2.072, 3.198, 17.547], [-2.073, 6.034, 17.542], [-0.125, 8.868, 18.467], [3.891, 6.027, 18.466], [-0.119, 3.197, 18.463], [-0.123, 6.036, 18.463], [1.944, 3.202, 19.375], [1.943, 6.028, 19.371], [-2.069, 3.201, 19.371], [-2.072, 6.03, 19.368], [-0.968, 7.448, 19.874], [3.048, 4.616, 19.88], [-0.969, 1.781, 19.873], [-0.971, 4.616, 19.877], [-2.919, 7.452, 20.788], [1.096, 4.611, 20.796], [1.094, 7.445, 20.786], [-2.921, 4.618, 20.797], [-0.967, 7.449, 21.704], [3.046, 4.615, 21.71], [-0.97, 1.781, 21.705], [-0.969, 4.615, 21.709], [1.944, 3.195, 22.213], [1.945, 6.034, 22.213], [-2.071, 3.196, 22.214], [-2.069, 6.036, 22.209], [-0.123, 8.863, 23.118], [3.895, 6.028, 23.12], [-0.119, 3.199, 23.119], [-0.123, 6.037, 23.116], [1.945, 3.19, 24.041], [1.944, 6.029, 24.036], [-2.072, 3.198, 24.041], [-2.067, 6.04, 24.035]]}}], "notes_on_the_results": {"notes": ["the search could add or remove atoms at the chemical potentials given, as if from a reservoir, and the interface energy includes what that gained; had the two crystals been their only source, with pure elements left over or the alloy's proportions shifted, the same cells would give 1.59 J/m², or less if those elements reacted in turn"]}, "run_times": ["structure search with the learned potential PET-MAD, 4 runs (120 to 194 atoms): 647 to 1,224 s each on 16 vCPUs (AMD EPYC).", "r²SCAN relaxation in our DFT code (130 atoms): 114 s on 16 vCPUs (Intel Xeon).", "r²SCAN single point in our DFT code (130 atoms): 576 s on 16 vCPUs (Intel Xeon)."]}